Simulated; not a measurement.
{"formula": "NaGaSeS", "space_group": "Cc", "property": "relaxed structure and formation energy", "method": {"name": "r²SCAN+rVV10", "program": "dft"}, "notes": ["A learned potential took the relaxation's first steps, and DFT finished it. No distortion of lower symmetry was looked for, except any that an order of spins or orbitals brings, so the crystal may be unstable against one.", "The hull is built from a list of measured and predicted phases of these elements, in the same method. Most of those were relaxed by a learned potential and then loosely by DFT, which in a few left the potential's cell as it was.", "The formation energy is relative to bcc Na, α-Ga, trigonal Se and orthorhombic S₈.", "Our list of phases has no other structure of this formula, so none was compared.", "The gap in r²SCAN+rVV10 is typically 20 to 30% too narrow, by our tests."], "caution": "Some of these results are doubtful; see the notes after them.", "structure": {"cell": {"a": 8.824, "b": 9.559, "c": 6.17, "beta": 133.45}, "sites": [["Na", "4a", 0, 0.1319, 0], ["Ga", "4a", -0.0178, 0.3811, 0.4254], ["Se", "4a", 0.1208, 0.155, 0.6568], ["S", "4a", 0.0728, 0.4094, 0.161]], "relaxed_in": "r²SCAN+rVV10", "before_relaxation": {"source": "a calculated one, made by putting other elements into a structure from the Materials Project or the Crystallography Open Database and relaxing it with the learned potential PET-OMat", "space_group": "Cc", "cell": {"a": 9.198, "b": 9.178, "c": 6.563, "beta": 132.36}, "sites": [["Na", "4a", 0, 0.1341, 0], ["Ga", "4a", 0.0191, 0.3807, 0.5017], ["Se", "4a", 0.1715, 0.1526, 0.7529], ["S", "4a", 0.1102, 0.4075, 0.2513]]}}, "values": {"formation_energy_eV_per_atom": -1.063, "energy_above_hull_meV_per_atom": 5, "cohesive_energy_eV_per_atom": 3.55, "band_gap_eV": 2.78, "gap_is_direct": true, "least_direct_gap_eV": 2.78, "density_g_per_cm3": 3.58, "volume_Å3_per_atom": 23.61, "magnetic_order": "none", "dimensions_of_bonding": 3, "is_polar": true, "nearest_neighbours_Å": {"Ga–S": 2.27, "Ga–Se": 2.4, "Na–S": 2.75}, "neighbours": {"Na": "2 S at 2.75 and 2.81 Å and 3 Se (1 at 2.86, 1 at 2.96 and 1 at 3.42 Å) [NaS₂Se₃ square pyramid]", "Ga": "2 S at 2.27 Å and 2 Se at 2.40 and 2.41 Å [GaS₂Se₂ tetrahedron, angles 100 to 127°]", "Se": "2 Ga at 2.40 and 2.41 Å (115° apart) and 3 Na (1 at 2.86, 1 at 2.96 and 1 at 3.42 Å)", "S": "2 Ga at 2.27 Å (115° apart) and 2 Na at 2.75 and 2.81 Å"}, "shortest_distances_of_other_pairs_Å": {"Na–Ga": 3.63, "Ga–Ga": 3.83, "Na–Na": 3.92}, "lowest_mixture_of_other_formulas": [{"formula": "NaGaS2", "space_group": "I-42d", "share_of_atoms": 0.5, "formation_energy_eV_per_atom": -1.128, "structure_is_by_analogy": true}, {"formula": "NaGaSe2", "space_group": "Cc", "share_of_atoms": 0.5, "formation_energy_eV_per_atom": -1.006, "structure_is_by_analogy": true}], "energy_above_that_mixture_meV_per_atom": 5}, "notes_on_the_results": {"notes": ["The crystal's relaxation moved far from the starting structure.", "Through its 3 Se and 2 S, Na shares edges with 2 Na and 1 Ga, and corners with 4 Na (Na–S/Se–Na 90 to 151°) and 8 Ga. Through its 2 Se and 2 S, Ga shares an edge with 1 Na, and corners with 8 Na and 4 Ga (Ga–S/Se–Ga 115°).", "No moments survive from a start with parallel spins.", "The band gap is direct, at Γ."], "on_the_method": {"known_error": "On compounds with a large volume per atom in our tests, it missed measured formation enthalpies by 0.06 eV per atom and volumes by 1.7% on average. Its competing phases and elements may have used any of our builds. Put on one zero, their energies agreed within 0.13 meV per atom in nine of ten, but about one magnetic run in fifty ended in another state."}}, "run_times": {"relaxation_and_ground_state": ["The learned potential PET-MAD, first guess at the structure, which DFT may not use (8 atoms): 19 s on 4 vCPUs (Intel Xeon).", "r²SCAN+rVV10 single point, 2 runs (8 atoms): 20 s (48 k-points, spin-polarised) and 25 s (192 k-points) on 4 vCPUs (Intel Xeon).", "r²SCAN+rVV10 relaxation (8 atoms, 48 k-points, 9 steps): 41 s on 4 vCPUs (Intel Xeon).", "r²SCAN+rVV10 single point with band energies (8 atoms, 48 k-points, bands at 128 k-points): 11 s on 16 vCPUs (Intel Xeon).", "r²SCAN+rVV10 single point with band energies (8 atoms, 48 k-points, bands at 5 k-points): 11 s on 4 vCPUs (Intel Xeon).", "Together these used 11 vCPU-minutes."]}}